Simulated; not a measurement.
{"formula": "Mg2HfO4", "space_group": "C2/m", "property": "point defect", "of": {"defect": "N on O's site", "site": ["O", "4i", 0.4478, 0, 0.2057]}, "method": {"name": "r²SCAN supercell at one k-point, searched from several starting structures in PBEsol, relaxed in VASP, given its energies by single points in our DFT code, corrected for its size, and set against HSE06's band edges", "program": "VASP 6.6.1 for the supercells' structures, with our DFT code for their energies, our DFT code for the band edges and the permittivity, and pydefect 0.10.1 for the correction", "known_error": "Twenty-four acceptors' levels were 0.26 eV from measured ones on average, and mostly too deep; formation energies were 0.5 eV off for Schottky and Frenkel pairs, nearly all in halides, and a like calculation of neutral oxygen vacancies was 0.8 eV off. All those tests but the oxygen vacancies' had VASP's energies for the supercells, and not our DFT code's. The cells weren't relaxed again in our DFT code, which would usually change the energies only slightly. A capture's relaxation and emission peak are more sensitive to that."}, "notes": ["Charges from +1 to −1 were calculated, in a supercell of 63 atoms whose images lie 9.8 Å apart. There, at one mean-value k-point, away from Γ, VASP relaxed eleven defect structures with PBEsol, and then, with r²SCAN, the best at each charge that the defect held. A relaxation stops, often at its first step in the second functional, once it is predicted to gain under 4 meV more in the first or 8 meV in the second, and that gain is counted. One that runs out of steps may have up to 50 meV left. The size correction (after Kumagai and Oba) uses a static permittivity of 5.6 to 19.1 by axis. Of two sites it is on the one that is lowest at a charge of −1, by 0.71 eV in PBEsol. Its other charges were started only there, and on another site its levels may differ.", "Each charge's spin was chosen at a k-point that splits degenerate levels, and in PBEsol unless another came close there, so a higher one may be the true one. Only the nearest neighbours are listed, so longer bonds may be left out. HSE06 often makes so wide a gap too narrow, by a few tenths of an eV or, in the widest, by over 2 eV, so levels may lie further from one edge or both than is given, and one just inside the true gap may be missed. The edges' error also passes into the formation energies of charged states, and of those with a shallow or localised carrier.", "The remaining notes are on the crystal's structure and ground state.", "The gap in r²SCAN is typically 20 to 30% too narrow, by our tests."], "caution": "Some of these results are doubtful; see the notes after them.", "values": {"host_band_gap_eV": 5.49, "stable_charges": [1, 0, -1], "transition_levels": [{"charges": "+1/0", "above_valence_band_eV": null, "below_conduction_band_eV": null}, {"charges": "0/-1", "above_valence_band_eV": 2.28, "below_conduction_band_eV": 3.21}], "formation_energy_with_fermi_level_at_valence_band_top_eV": {"+1": null, "0": 2.29, "-1": 4.57}, "formation_energy_with_fermi_level_in_mid_gap_eV": 1.82, "growth_for_these_energies": {"favours_the_defect": "most", "chemical_potentials_from_elements_at_0_K_eV": {"N": -1.03, "O": -4.12}, "in_equilibrium_with": ["the phases into which the crystal would decompose, in its place", "N₂ gas at 1000 K and 1 bar", "solid HfO₂ from the Materials Project", "solid Hf₃O₃N₂ from our own calculations"]}, "unpaired_electrons": {"+1": null, "0": 1, "-1": 0}, "capture_of_a_carrier": {"charge_before": 0, "captures": "electron", "zero_phonon_line_eV": 3.21, "relaxation_energy_eV": 1.57, "mean_phonon_energy_meV": 53, "huang_rhys_factor": null, "classical_barrier_to_nonradiative_capture_eV": null, "emission_peak_if_radiative_eV": 1.64, "emission_width_at_300_K_eV": 0.77}}, "structure": {"cell": {"a": 10.979, "b": 3.302, "c": 5.133, "beta": 106.39}, "sites": [["Mg", "4i", 0.3538, 0, 0.4777], ["Hf", "2a", 0, 0, 0], ["O", "4i", 0.1628, 0, 0.3217], ["O", "4i", 0.4478, 0, 0.2057]], "relaxed_in": "r²SCAN", "starting_structure": "a calculated one from the Alexandria database"}, "ground_state": {"method": "r²SCAN", "program": "our DFT code", "energy_above_hull_meV_per_atom": 90, "magnetic_order": "none"}, "notes_on_the_results": {"notes": ["Aligned by the mean electrostatic potential, HSE06's valence-band top lies 0.76 eV below r²SCAN's, and its conduction-band bottom 0.26 eV above r²SCAN's, whose gap is 4.46 eV with the supercell's settings. These values leave out spin–orbit coupling, which hardly changes the ground state's gap. Unless it is said below, a deep level stays put while those edges move, so its depth changes by that edge's shift.", "The formation energies and levels are from single points in our DFT code with r²SCAN, at the same k-point, on the structures that VASP relaxed: the perfect cell's and the defect's at charges of +1, 0 and −1. The elements' energies are our DFT code's too, as the chemical potentials are. The structures, the spins, the orbitals that decide which states count and the relaxation that follows a capture are VASP's. So are r²SCAN's own gap and band edges above, and the energy by which the perfect crystal traps a carrier, which therefore compares only roughly with the energies here.", "At a charge of −1, it has 2 Mg at 1.97 to 2.25 Å and 2 Hf at 2.03 Å, where O had 2 Mg at 1.96 to 2.32 Å and 2 Hf at 2.12 Å. At a charge of 0, with one unpaired electron and 72% of the atoms' spin on one N, it has 1 Mg at 2.01 Å and 2 Hf at 2.18 Å, where O had 2 Mg at 1.96 to 2.32 Å and 2 Hf at 2.12 Å (of which 1 Mg is now 2.53 Å away). At a charge of +1, with two unpaired electrons and 75% of the atoms' spin on one N, it has 1 Mg at 2.05 Å and 2 Hf at 2.33 to 2.39 Å, where O had 2 Mg at 1.96 to 2.32 Å and 2 Hf at 2.12 Å (of which 1 Mg is now 2.61 Å away).", "These energies put the crystal 90 meV per atom above its competing phases of other formulas, so it is taken as level with them, which narrows the chemical potentials' range or fixes them.", "At a charge of 0 the defect can capture an electron from the conduction-band bottom, which frees 3.21 eV. The atoms then move, by 3.1 amu^½ Å in mass-weighted distance, and give 1.57 eV to phonons, so the emission peaks at 1.64 eV. Of that relaxation, 0.48 eV is the correction for the cell's size, mostly for the ions' polarisation beyond it. The motion and its forces are only those within the cell. By the forces that set off that motion, the phonons' mean energy is 53 meV. That makes the band 0.68 eV wide at half its height in the cold, and 0.77 eV at 300 K. The classical barrier to capture and the Huang–Rhys factor are too sensitive to the small forces that were left on the initial structure to be given. Any error in HSE06's gap passes into these energies. Stiff modes rule the phonons' mean energy, so a Huang–Rhys factor made from it would be a lower bound. The electron is taken from its band's edge, though by this method it first traps itself in this crystal, by 0.19 eV, which would lower the zero-phonon line by as much. In our tests in GaN, this method's emission peaks were 0.15 to 0.9 eV too low.", "N₂ and O₂ are taken as no richer than at 1000 K and 1 bar, and all else is at 0 K. With the Fermi level less than 0.92 eV below the conduction-band bottom its energy is below zero, so it would form until it had pushed the Fermi level back. No growth is in equilibrium with so unstable a crystal. Its own atoms' chemical potentials are on average 0.09 eV higher than those that are used, and one element's may be many times that, which would shift the formation energies, but not the levels.", "With two or more holes, this defect may have a lower structure than the search found, since the atoms around it can then bond or move in more ways than were tried. So the values that this is likeliest to change aren't given, and the others are for the structures that were found."]}, "run_times": {"this_property": ["Our DFT code, r²SCAN single point (7 atoms, 120 k-points): 6 s on 4 vCPUs (AMD EPYC).", "Our DFT code, HSE06 single point with band energies (7 atoms, 72 k-points, bands at 1 k-point): 24 s on 16 vCPUs (AMD EPYC).", "Our DFT code, r²SCAN single point with band energies (7 atoms, 225 k-points, bands at 4 k-points): 8 s on 4 vCPUs (AMD EPYC).", "Our DFT code, r²SCAN DFPT Γ-point phonons, permittivity and Born charges with their ground state (7 atoms, 120 k-points, further k-points of its own for the field's response): 14 s on 16 vCPUs (AMD EPYC).", "pydefect, finite-size charge corrections, 12 runs: 2 to 4 s each on 4 vCPUs (AMD EPYC), summing to 33 s.", "Our DFT code, r²SCAN single point, 4 runs (63 atoms, 1 k-point): from 19 s to 87 s (spin-polarised, charged cell) on 4 vCPUs (Intel Xeon), summing to 3.9 min.", "Its runs, timed or not, include those on the perfect crystal, and any on an element, but not those behind its hull of competing phases."]}}